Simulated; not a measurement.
{"formula": "Zn8Se7S", "space_group": "F-43m", "property": "refractive index and optical absorption", "method": {"name": "r²SCAN by independent particles, moved to HSE06's gap, without excitons, local fields, phonons or spin–orbit coupling", "program": "dft", "known_error": "In our tests on 54 crystals with direct gaps over 1.2 eV, it missed the refractive index measured below the gap by 3% on average, while Abbe numbers were about a quarter too high, and absorption near the edge was often only half the measured."}, "notes": ["The onsets share the error of HSE06's gap. In our tests on 150 semiconductors to which it gave 1 to 4 eV, HSE06 missed the measured gap by 0.3 eV on average, and was up to about 1 eV too narrow in ionic ones.", "The remaining notes are on the crystal's structure and ground state.", "The gap in r²SCAN is typically 20 to 30% too narrow, by our tests."], "caution": "Some of these results are doubtful; see the notes after them.", "values": {"refractive_index_at_long_wavelengths": 2.44, "electronic_permittivity": 5.96, "refractive_index_at_589_nm": 2.6, "abbe_number": null, "onset_of_direct_absorption_at_1_per_μm_eV": 2.5, "onset_above_band_gap_eV": 0.02, "onset_of_direct_absorption_at_10_per_μm_eV": 3.79, "direct_absorption_at_589_nm_per_μm": 0, "efficiency_of_an_ideal_solar_cell_0.5_μm_thick_by_direct_absorption_percent": 12.1}, "structure": {"cell": {"a": 11.264}, "sites": [["Zn", "16e", 0.1252, 0.1252, 0.1252], ["Zn", "16e", 0.6216, 0.6216, 0.6216], ["Se", "4a", 0, 0, 0], ["Se", "24g", 0.5006, 0.25, 0.25], ["S", "4b", 0.5, 0.5, 0.5]], "relaxed_in": "r²SCAN", "starting_structure": "an ordered model of a disordered alloy, made by putting other elements into a structure from the Materials Project or the Crystallography Open Database and relaxing it with the learned potential PET-OMat"}, "ground_state": {"method": "r²SCAN", "program": "dft", "energy_above_hull_meV_per_atom": 5, "magnetic_order": "none"}, "notes_on_the_results": {"notes": ["Every transition is moved up by 0.56 eV, which makes the least direct gap 2.47 eV, as in HSE06. That is also its band gap.", "The transition across r²SCAN's least direct gap, at Γ, is allowed: its Kane energy 2|p|²/m is 11.80 eV, as a mean over polarisations. That is summed over the 3 transitions within about 0.03 eV of the lowest.", "Up to 9 eV, the mean ε₂, smoothed, has peaks of 18 at 6.5 eV and 8.7 at 8.1 eV.", "The index rises by 0.1934 from 656 to 486 nm, for an Abbe number of 8.3, which doesn't count, since the crystal absorbs at or near those wavelengths.", "Sunlight (AM1.5G) offers 6.5 mA/cm² above the band gap of 2.47 eV, of which a film 500 nm thick on a mirror, with no reflection at its front, absorbs 6.1. With only the radiative loss of a perfect absorber with that gap, a film's efficiency would be 12.1%.", "Spin–orbit coupling, which is left out, narrows the band gap by 0.13 eV, and may move the onsets by as much."]}, "run_times": {"this_property": ["HSE06 single point with band energies (16 atoms, 3×3×3 k-mesh, bands at 1 k-point): 35 s on 16 vCPUs (AMD EPYC).", "r²SCAN single point with independent-particle optics, 2 runs (16 atoms, 4×4×4 k-mesh): 19 s (1 k-point for the optics, 27 empty bands) and 3.7 min (67 empty bands) on 4 vCPUs (AMD EPYC).", "Together these used 25 vCPU-minutes."]}}